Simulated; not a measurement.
{"formula": "MnGa4", "space_group": "Im-3m", "property": "altermagnetism and spin splitting", "method": {"name": "r²SCAN", "program": "dft", "known_error": "Its classing of a given order agreed with a second analysis for all 137 antiferromagnets in our tests, so it is as sure as the calculated order and structure."}, "notes": ["In the calculated order, spins are opposed in all of the Mn–Mn pairs at 4.82 Å and in none at 5.57 Å. The real crystal's pattern can be another.", "The remaining notes are on the crystal's structure and ground state.", "r²SCAN can give a metal moments that are too large, or that the real one lacks, and can choose the wrong order."], "structure": {"cell": {"a": 5.568}, "sites": [["Mn", "2a", 0, 0, 0], ["Ga", "8c", 0.25, 0.25, 0.25]], "relaxed_in": "r²SCAN", "starting_structure": "a calculated one from the Materials Project"}, "values": {"is_altermagnet": false, "largest_spin_moment_within_a_sphere_μB": 1.9}, "measured": ["Measured: ordered moment 0.8 μB (cubic PtHg4 type, for Mn, 1.5 K, neutron powder diffraction)."], "ground_state": {"method": "r²SCAN", "program": "dft", "energy_above_hull_meV_per_atom": 0, "magnetic_order": "antiferromagnetic"}, "notes_on_the_results": {"notes": ["It isn't an altermagnet, since a translation takes one spin's atoms to the other's, which makes the two spins' bands the same at every k-point. None of the orders that were searched is one."]}}